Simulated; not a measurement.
{"series": "A free film of wurtzite (P6₃mc) ZnO with (10-10) faces, at its crystal's own lattice, bare", "what_changes": "the thickness", "about": "These values are gathered from the members' own records, and the series may have further members that aren't given here. A pair of members is compared in the methods that have both. The methods disagree on it if two put it in opposite orders, each by more than any stated margin, and it's otherwise too close to tell if one is within that margin. Signs are counted likewise. A percentage is null where the mean size is within the margin. Agreement between methods doesn't show that they're right.", "quantities": [{"quantity": "the mean surface energy of its two faces, in J/m²", "methods_and_checks": ["Single points, in VASP unless another code is named, on r²SCAN+rVV10 structures that the learned potential PET-MAD searched, at 0 K with static nuclei. One-shot HSE06 is HSE06's energy and levels on r²SCAN+rVV10's orbitals, without self-consistency. r²SCAN+rVV10's bare surface energies, as means over Wulff shapes, against 17 measured on oxides, nearly all by calorimetry on powders: 28% off on average (our mark is 25%), and 7 are too large in size; the changes between them are 79% off (mark 50%), and 37 of 49 go the right way. This missed our marks. The measurements disagree too: monoclinic ZrO2 has 3.45 J/m² by its heat of solution (Radha et al., 2009), and 1.93 by that of adsorbing water (Drazin and Castro, 2015). r²SCAN+rVV10's shifts of the outer atoms, against 18 from diffraction on TiO2, Al2O3, MgO and ZnO: 64% off on average (our mark is 40%), and 12 are too large in size; 16 of 18 have the right sign. This missed our marks. A search with twice the effort, from another seed, found a lower form, by over 0.02 J/m², in 0 of 40 bare films that keep their phase. The largest gain was 0.00 J/m², or 0% of their mean surface energy. The records give the forms so found, but a film with no such start may have missed as much."], "members": [{"member": "2 layers", "note": "It has left its phase, as it was cut."}, {"member": "3 layers", "r²SCAN+rVV10": 1.275, "r²SCAN": 1.105, "PBEsol": 0.987, "LDA": 1.118, "one-shot HSE06": 0.998, "HSE06": 0.996}, {"member": "4 layers", "r²SCAN+rVV10": 1.289, "r²SCAN": 1.116, "PBEsol": 0.998, "LDA": 1.129, "one-shot HSE06": 1.008, "HSE06": 1.006}, {"member": "5 layers", "r²SCAN+rVV10": 1.292, "r²SCAN": 1.118, "PBEsol": 1.0, "LDA": 1.133, "one-shot HSE06": 1.011}, {"member": "6 layers", "r²SCAN+rVV10": 1.292, "r²SCAN": 1.117, "PBEsol": 1.0, "LDA": 1.134, "one-shot HSE06": 1.009}, {"member": "8 layers", "r²SCAN+rVV10": 1.291, "r²SCAN": 1.115, "PBEsol": 0.998, "LDA": 1.135, "one-shot HSE06": 1.007}], "agreement": {"margin": 0.02, "all methods": {"on_each_member's_sign": {"agree": 5, "disagree": 0}, "on_each_pair's_order": {"agree": 0, "disagree": 0, "too_close_to_tell": 10}}, "r²SCAN against r²SCAN+rVV10": {"on_each_member's_sign": {"agree": 5, "disagree": 0}, "on_each_pair's_order": {"agree": 0, "disagree": 0, "too_close_to_tell": 10}, "mean_difference": -0.174, "mean_absolute_difference_as_percent_of_the_mean_size": 13.5, "mean_absolute_difference_in_changes_between_members_as_percent_of_their_mean_size": null}, "PBEsol against r²SCAN+rVV10": {"on_each_member's_sign": {"agree": 5, "disagree": 0}, "on_each_pair's_order": {"agree": 0, "disagree": 0, "too_close_to_tell": 10}, "mean_difference": -0.291, "mean_absolute_difference_as_percent_of_the_mean_size": 22.6, "mean_absolute_difference_in_changes_between_members_as_percent_of_their_mean_size": null}, "LDA against r²SCAN+rVV10": {"on_each_member's_sign": {"agree": 5, "disagree": 0}, "on_each_pair's_order": {"agree": 0, "disagree": 0, "too_close_to_tell": 10}, "mean_difference": -0.158, "mean_absolute_difference_as_percent_of_the_mean_size": 12.3, "mean_absolute_difference_in_changes_between_members_as_percent_of_their_mean_size": null}, "one-shot HSE06 against r²SCAN+rVV10": {"on_each_member's_sign": {"agree": 5, "disagree": 0}, "on_each_pair's_order": {"agree": 0, "disagree": 0, "too_close_to_tell": 10}, "mean_difference": -0.281, "mean_absolute_difference_as_percent_of_the_mean_size": 21.8, "mean_absolute_difference_in_changes_between_members_as_percent_of_their_mean_size": null}, "HSE06 against r²SCAN+rVV10": {"on_each_member's_sign": {"agree": 2, "disagree": 0}, "on_each_pair's_order": {"agree": 0, "disagree": 0, "too_close_to_tell": 1}, "mean_difference": -0.281, "mean_absolute_difference_as_percent_of_the_mean_size": 21.9, "mean_absolute_difference_in_changes_between_members_as_percent_of_their_mean_size": null}}}, {"quantity": "the film's energy over the compound's usual crystal, in meV per cation", "methods_and_checks": ["Single points, in VASP unless another code is named, on r²SCAN+rVV10 structures that the learned potential PET-MAD searched, at 0 K with static nuclei. One-shot HSE06 is HSE06's energy and levels on r²SCAN+rVV10's orbitals, without self-consistency. r²SCAN+rVV10's bare surface energies, as means over Wulff shapes, against 17 measured on oxides, nearly all by calorimetry on powders: 28% off on average (our mark is 25%), and 7 are too large in size; the changes between them are 79% off (mark 50%), and 37 of 49 go the right way. This missed our marks. The measurements disagree too: monoclinic ZrO2 has 3.45 J/m² by its heat of solution (Radha et al., 2009), and 1.93 by that of adsorbing water (Drazin and Castro, 2015). r²SCAN+rVV10's shifts of the outer atoms, against 18 from diffraction on TiO2, Al2O3, MgO and ZnO: 64% off on average (our mark is 40%), and 12 are too large in size; 16 of 18 have the right sign. This missed our marks. A search with twice the effort, from another seed, found a lower form, by over 0.02 J/m², in 0 of 40 bare films that keep their phase. The largest gain was 0.00 J/m², or 0% of their mean surface energy. The records give the forms so found, but a film with no such start may have missed as much."], "members": [{"member": "2 layers", "note": "It has left its phase, as it was cut.", "r²SCAN+rVV10": 627.9, "r²SCAN": 539.9, "PBEsol": 478.3, "LDA": 539.5, "one-shot HSE06": 478.1, "HSE06": 476.7}, {"member": "3 layers", "r²SCAN+rVV10": 445.8, "r²SCAN": 386.2, "PBEsol": 344.9, "LDA": 390.7, "one-shot HSE06": 348.7, "HSE06": 348.1}, {"member": "4 layers", "r²SCAN+rVV10": 337.8, "r²SCAN": 292.5, "PBEsol": 261.6, "LDA": 296.1, "one-shot HSE06": 264.2, "HSE06": 263.8}, {"member": "5 layers", "r²SCAN+rVV10": 271.0, "r²SCAN": 234.4, "PBEsol": 209.7, "LDA": 237.5, "one-shot HSE06": 211.9}, {"member": "6 layers", "r²SCAN+rVV10": 225.9, "r²SCAN": 195.3, "PBEsol": 174.7, "LDA": 198.1, "one-shot HSE06": 176.3}, {"member": "8 layers", "r²SCAN+rVV10": 169.2, "r²SCAN": 146.1, "PBEsol": 130.8, "LDA": 148.7, "one-shot HSE06": 132.0}], "agreement": {"margin": 3.0, "all methods": {"on_each_member's_sign": {"agree": 6, "disagree": 0}, "on_each_pair's_order": {"agree": 15, "disagree": 0}}, "r²SCAN against r²SCAN+rVV10": {"on_each_member's_sign": {"agree": 6, "disagree": 0}, "on_each_pair's_order": {"agree": 15, "disagree": 0}, "mean_difference": -47.2, "mean_absolute_difference_as_percent_of_the_mean_size": 13.6, "mean_absolute_difference_in_changes_between_members_as_percent_of_their_mean_size": 13.9}, "PBEsol against r²SCAN+rVV10": {"on_each_member's_sign": {"agree": 6, "disagree": 0}, "on_each_pair's_order": {"agree": 15, "disagree": 0}, "mean_difference": -79.6, "mean_absolute_difference_as_percent_of_the_mean_size": 23.0, "mean_absolute_difference_in_changes_between_members_as_percent_of_their_mean_size": 23.8}, "LDA against r²SCAN+rVV10": {"on_each_member's_sign": {"agree": 6, "disagree": 0}, "on_each_pair's_order": {"agree": 15, "disagree": 0}, "mean_difference": -44.5, "mean_absolute_difference_as_percent_of_the_mean_size": 12.9, "mean_absolute_difference_in_changes_between_members_as_percent_of_their_mean_size": 14.2}, "one-shot HSE06 against r²SCAN+rVV10": {"on_each_member's_sign": {"agree": 6, "disagree": 0}, "on_each_pair's_order": {"agree": 15, "disagree": 0}, "mean_difference": -77.7, "mean_absolute_difference_as_percent_of_the_mean_size": 22.4, "mean_absolute_difference_in_changes_between_members_as_percent_of_their_mean_size": 23.8}, "HSE06 against r²SCAN+rVV10": {"on_each_member's_sign": {"agree": 3, "disagree": 0}, "on_each_pair's_order": {"agree": 3, "disagree": 0}, "mean_difference": -108.0, "mean_absolute_difference_as_percent_of_the_mean_size": 22.9, "mean_absolute_difference_in_changes_between_members_as_percent_of_their_mean_size": 26.6}}}, {"quantity": "the film's gap, in eV", "methods_and_checks": ["Single points, in VASP unless another code is named, on r²SCAN+rVV10 structures that the learned potential PET-MAD searched, at 0 K with static nuclei. One-shot HSE06 is HSE06's energy and levels on r²SCAN+rVV10's orbitals, without self-consistency. The crystals' ionisation energies in HSE06, one-shot or self-consistent, against 9 from photoemission on oxides and GaN: 7% off on average (our mark is 10%), and 3 are too large in size; the changes between them are 71% off (mark 50%), and 24 of 27 go the right way. This missed our marks. A search with twice the effort, from another seed, found a lower form, by over 0.02 J/m², in 0 of 40 bare films that keep their phase. The largest gain was 0.00 J/m², or 0% of their mean surface energy. The records give the forms so found, but a film with no such start may have missed as much. One-shot gaps are wider than self-consistent ones by 10% in TiO2, 32% in CeO2, and within 5% of them in our other compounds that had both."], "members": [{"member": "2 layers", "note": "It has left its phase, as it was cut.", "r²SCAN+rVV10": 1.66, "one-shot HSE06": 3.04, "HSE06": 2.94}, {"member": "3 layers", "r²SCAN+rVV10": 1.35, "one-shot HSE06": 2.69, "HSE06": 2.61}, {"member": "4 layers", "r²SCAN+rVV10": 1.24, "one-shot HSE06": 2.57, "HSE06": 2.5}, {"member": "5 layers", "r²SCAN+rVV10": 1.16, "one-shot HSE06": 2.51}, {"member": "6 layers", "r²SCAN+rVV10": 1.1, "one-shot HSE06": 2.45}, {"member": "8 layers", "r²SCAN+rVV10": 1.03, "one-shot HSE06": 2.4}], "agreement": {"margin": 0.05, "all methods": {"on_each_member's_sign": {"agree": 6, "disagree": 0}, "on_each_pair's_order": {"agree": 14, "disagree": 0, "too_close_to_tell": 1}}, "one-shot HSE06 against r²SCAN+rVV10": {"on_each_member's_sign": {"agree": 6, "disagree": 0}, "on_each_pair's_order": {"agree": 14, "disagree": 0, "too_close_to_tell": 1}, "mean_difference": 1.35, "mean_absolute_difference_as_percent_of_the_mean_size": 107.7, "mean_absolute_difference_in_changes_between_members_as_percent_of_their_mean_size": 8.5}, "HSE06 against r²SCAN+rVV10": {"on_each_member's_sign": {"agree": 3, "disagree": 0}, "on_each_pair's_order": {"agree": 3, "disagree": 0}, "mean_difference": 1.27, "mean_absolute_difference_as_percent_of_the_mean_size": 89.4, "mean_absolute_difference_in_changes_between_members_as_percent_of_their_mean_size": 4.8}}}, {"quantity": "the crystal's ionisation energy through the film's faces, as their mean, in eV", "methods_and_checks": ["Single points, in VASP unless another code is named, on r²SCAN+rVV10 structures that the learned potential PET-MAD searched, at 0 K with static nuclei. One-shot HSE06 is HSE06's energy and levels on r²SCAN+rVV10's orbitals, without self-consistency. The crystals' ionisation energies in HSE06, one-shot or self-consistent, against 9 from photoemission on oxides and GaN: 7% off on average (our mark is 10%), and 3 are too large in size; the changes between them are 71% off (mark 50%), and 24 of 27 go the right way. This missed our marks. A search with twice the effort, from another seed, found a lower form, by over 0.02 J/m², in 0 of 40 bare films that keep their phase. The largest gain was 0.00 J/m², or 0% of their mean surface energy. The records give the forms so found, but a film with no such start may have missed as much. One-shot gaps are wider than self-consistent ones by 10% in TiO2, 32% in CeO2, and within 5% of them in our other compounds that had both."], "members": [{"member": "2 layers", "note": "It has left its phase, as it was cut."}, {"member": "3 layers", "r²SCAN+rVV10": 6.39, "one-shot HSE06": 7.45, "HSE06": 7.19}, {"member": "4 layers", "r²SCAN+rVV10": 6.32, "one-shot HSE06": 7.38, "HSE06": 7.12}, {"member": "5 layers", "r²SCAN+rVV10": 6.27, "one-shot HSE06": 7.33}, {"member": "6 layers", "r²SCAN+rVV10": 6.26, "one-shot HSE06": 7.32}, {"member": "8 layers", "r²SCAN+rVV10": 6.26, "one-shot HSE06": 7.32}], "agreement": {"margin": 0.05, "all methods": {"on_each_member's_sign": {"agree": 5, "disagree": 0}, "on_each_pair's_order": {"agree": 6, "disagree": 0, "too_close_to_tell": 4}}, "one-shot HSE06 against r²SCAN+rVV10": {"on_each_member's_sign": {"agree": 5, "disagree": 0}, "on_each_pair's_order": {"agree": 6, "disagree": 0, "too_close_to_tell": 4}, "mean_difference": 1.06, "mean_absolute_difference_as_percent_of_the_mean_size": 16.8, "mean_absolute_difference_in_changes_between_members_as_percent_of_their_mean_size": 0.0}, "HSE06 against r²SCAN+rVV10": {"on_each_member's_sign": {"agree": 2, "disagree": 0}, "on_each_pair's_order": {"agree": 1, "disagree": 0}, "mean_difference": 0.8, "mean_absolute_difference_as_percent_of_the_mean_size": 12.6, "mean_absolute_difference_in_changes_between_members_as_percent_of_their_mean_size": 0.0}}}, {"quantity": "the mean surface stress, in N/m", "methods_and_checks": ["Single points, in VASP unless another code is named, on r²SCAN+rVV10 structures that the learned potential PET-MAD searched, at 0 K with static nuclei. One-shot HSE06 is HSE06's energy and levels on r²SCAN+rVV10's orbitals, without self-consistency. It hasn't been checked against measurements. A search with twice the effort, from another seed, found a lower form, by over 0.02 J/m², in 0 of 40 bare films that keep their phase. The largest gain was 0.00 J/m², or 0% of their mean surface energy. The records give the forms so found, but a film with no such start may have missed as much."], "members": [{"member": "2 layers", "note": "It has left its phase, as it was cut."}, {"member": "3 layers", "r²SCAN+rVV10": -1.47}, {"member": "4 layers", "r²SCAN+rVV10": -1.42}, {"member": "5 layers", "r²SCAN+rVV10": -1.39}, {"member": "6 layers", "r²SCAN+rVV10": -1.33}, {"member": "8 layers", "r²SCAN+rVV10": -1.3}]}, {"quantity": "the polar shift in the film's middle, as a percentage of the crystal's", "methods_and_checks": ["Single points, in VASP unless another code is named, on r²SCAN+rVV10 structures that the learned potential PET-MAD searched, at 0 K with static nuclei. One-shot HSE06 is HSE06's energy and levels on r²SCAN+rVV10's orbitals, without self-consistency. It hasn't been checked against measurements. A search with twice the effort, from another seed, found a lower form, by over 0.02 J/m², in 0 of 40 bare films that keep their phase. The largest gain was 0.00 J/m², or 0% of their mean surface energy. The records give the forms so found, but a film with no such start may have missed as much."], "members": [{"member": "2 layers", "note": "It has left its phase, as it was cut."}, {"member": "3 layers", "r²SCAN+rVV10": 102.0}, {"member": "4 layers", "r²SCAN+rVV10": 101.0}, {"member": "5 layers", "r²SCAN+rVV10": 101.0}, {"member": "6 layers", "r²SCAN+rVV10": 100.0}, {"member": "8 layers", "r²SCAN+rVV10": 100.0}]}]}